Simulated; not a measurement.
{"formula": "Ba4MgRh2Cu", "space_group": "P-6m2", "property": "electric field gradients and quadrupole couplings", "method": {"name": "r²SCAN+rVV10", "program": "dft", "known_error": "In our tests on 74 crystals, 83 quadrupole couplings of various elements lay typically 10% from the measured ones, and within 25% four times in five, though small ones can be far off."}, "notes": ["The gradients are for atoms at rest. Vzz is the tensor's principal value of largest size. A coupling is the size of eQVzz/h, for the isotope's tabulated quadrupole moment Q (Stone, IAEA, INDC(NDS)-0833, 2021). A site's number counts its element's sites in the structure's order."], "caution": "The crystal's structure or ground state is in some doubt; see the notes after the results.", "values": {"sites": {"Ba1": {"Vzz_1e21_V_per_m2": -4.01, "asymmetry": 0.0, "isotope": "137Ba", "quadrupole_coupling_size_MHz": 22.9, "highest_NQR_line_MHz": 11.5}, "Ba2": {"Vzz_1e21_V_per_m2": -5.12, "asymmetry": 0.0, "isotope": "137Ba", "quadrupole_coupling_size_MHz": 29.2, "highest_NQR_line_MHz": 14.6}, "Mg": {"Vzz_1e21_V_per_m2": 2.1, "asymmetry": 0.0, "isotope": "25Mg", "quadrupole_coupling_size_MHz": 10.1, "highest_NQR_line_MHz": 3.03}, "Rh1": {"Vzz_1e21_V_per_m2": 3.47, "asymmetry": 0.0}, "Rh2": {"Vzz_1e21_V_per_m2": 5.05, "asymmetry": 0.0}, "Cu": {"Vzz_1e21_V_per_m2": 5.29, "asymmetry": 0.0, "Vzz_axis": "along c", "isotope": "63Cu", "quadrupole_coupling_size_MHz": 28.1, "highest_NQR_line_MHz": 14.1}}}, "structure": {"cell": {"a": 4.457, "c": 17.095}, "sites": [["Ba", "2g", 0, 0, 0.3836], ["Ba", "2h", "1/3", "2/3", 0.1313], ["Mg", "1a", 0, 0, 0], ["Rh", "1e", "2/3", "1/3", 0], ["Rh", "1f", "2/3", "1/3", 0.5], ["Cu", "1d", "1/3", "2/3", 0.5]], "relaxed_in": "r²SCAN+rVV10", "starting_structure": "a calculated one from the Open Quantum Materials Database"}, "ground_state": {"method": "r²SCAN+rVV10", "program": "dft", "energy_above_hull_meV_per_atom": 66, "magnetic_order": "none"}, "notes_on_the_results": {"notes": ["By Löwdin's projections, Cu's d orbitals hold 9.73 electrons, and dxy + dx²−y² − (dxz + dyz)/2 − dz² is −0.03, with z along the axis of Vzz. These counts move charge from anions to cations, so they compare only between sites with like neighbours, and to about 0.03 electron. A positive imbalance makes Vzz more positive, but uneven p orbitals, which aren't counted, often outweigh it.", "At Ba1, Ba2, Mg, Rh1 and Rh2, a coarser mesh of k-points may change the gradient by up to a quarter, or by 0.04 × 10²¹ V/m² where it is small.", "The remaining notes are on the crystal's structure and ground state.", "No moments are counted, by the atomic spheres and the net moment, but the run that gives the ground state's energy is spin-polarised, which the real crystal may not be. Its spin density's absolute value adds up to 0.07 μB per atom. Other results here may be for a state without spin."]}, "run_times": {"this_property": ["r²SCAN+rVV10 single point with electric field gradients, 2 runs (8 atoms): 18 s (784 k-points) and 28 s (1,620 k-points) on 16 vCPUs (AMD EPYC).", "r²SCAN+rVV10 single point (8 atoms, 363 k-points, spin-polarised): 4.3 min on 16 vCPUs (AMD EPYC).", "Together these used 82 vCPU-minutes."]}}